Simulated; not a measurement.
{"formula": "Na3Sc2(PO4)3", "space_group": "Cc", "property": "relaxed structure and formation energy", "method": {"name": "r²SCAN", "program": "dft", "known_error": "On oxides and halides in our tests, it missed measured formation enthalpies by 0.07 eV per atom and volumes by 1% on average. Its competing phases and elements may have used any of our builds. Put on one zero, their energies agreed within 0.13 meV per atom in nine of ten, but about one magnetic run in fifty ended in another state."}, "notes": ["A learned potential took the relaxation's first steps, and DFT finished it. No distortion of lower symmetry was looked for, except any that an order of spins or orbitals brings, so the crystal may be unstable against one.", "The hull is built from a list of measured and predicted phases of these elements, in the same method. Most of those were relaxed by a learned potential and then loosely by DFT, which in a few left the potential's cell as it was.", "In our tests the cohesive energies of 22 transition metals missed by 0.4 eV per atom on average, and a compound carries its elements' errors in proportion.", "A label such as Na1 counts that element's sites, in the structure's order.", "The formation energy is relative to bcc Na, hcp Sc (ferromagnetic in r²SCAN, unlike the real metal; the moments lower that metal by about 40 meV per Sc atom), black P (measured enthalpies usually start from red P or else from white P, which lies higher) and O₂ molecules.", "The gap in r²SCAN is typically 20 to 30% too narrow, by our tests."], "values": {"formation_energy_eV_per_atom": -2.879, "energy_above_hull_meV_per_atom": 0, "cohesive_energy_eV_per_atom": 5.66, "band_gap_eV": 5.4, "gap_is_direct": false, "least_direct_gap_eV": 5.47, "density_g_per_cm3": 2.82, "volume_Å3_per_atom": 13.07, "magnetic_order": "none", "dimensions_of_bonding": 3, "is_polar": true, "nearest_neighbours_Å": {"P–O": 1.53, "Sc–O": 2.02, "Na–O": 2.34}, "neighbours": {"Na1": "6 O at 2.34 to 2.62 Å [1 more O at 3.20 Å]", "Na2": "5 O at 2.34 to 2.52 Å [1 more O at 3.20 Å]", "Na3": "8 O at 2.44 to 2.68 Å", "Sc1 and Sc2": "6 O at 2.02 to 2.15 Å [ScO₆ octahedron, angles 82 to 97°]", "P1, P2 and P3": "4 O at 1.53 to 1.55 Å", "O1, O6, O9 and O11": "1 P at 1.53 to 1.54 Å, 1 Sc at 2.02 to 2.07 Å (P–O–Sc 153 to 163°) and 1 Na at 2.34 to 2.53 Å", "O2, O3, O5, O7, O8, O10 and O12": "1 P at 1.54 to 1.55 Å, 1 Sc at 2.10 to 2.15 Å and 2 Na at 2.34 to 2.62 Å", "O4": "1 P at 1.53 Å, 1 Sc at 2.05 Å (P–O–Sc 156°) and 1 Na at 2.68 Å"}, "shortest_distances_of_other_pairs_Å": {"Na–P": 2.89, "Na–Sc": 3.13, "Na–Na": 3.54}, "lowest_mixture_of_other_formulas": [{"formula": "Na3Sc(PO4)2", "space_group": "C2/c", "share_of_atoms": 0.7, "formation_energy_eV_per_atom": -2.748, "structure_is_by_analogy": true}, {"formula": "ScPO4", "space_group": "I4_1/amd", "share_of_atoms": 0.3, "formation_energy_eV_per_atom": -3.164, "structure_is_from": "the Materials Project"}], "energy_above_that_mixture_meV_per_atom": -6}, "measured": ["Measured on Na3Sc2(PO4)3 (monoclinic): density 2.81 g/cm³.", "Measured: volume 13.03 Å³/atom (diffraction)."], "structure": {"cell": {"a": 15.402, "b": 8.931, "c": 9.108, "beta": 123.4}, "sites": [["Na", "4a", 0, 0.075, 0], ["Na", "4a", 0.1398, 0.3514, 0.7616], ["Na", "4a", 0.3339, 0.1098, 0.0841], ["Sc", "4a", 0.2274, 0.2531, 0.2667], ["Sc", "4a", 0.4261, 0.247, 0.8708], ["P", "4a", 0.1866, 0.1096, 0.5823], ["P", "4a", 0.3308, 0.4543, 0.0719], ["P", "4a", 0.4686, 0.1095, 0.5602], ["O", "4a", 0.072, 0.3136, 0.1208], ["O", "4a", 0.0813, 0.1787, 0.5265], ["O", "4a", 0.1814, 0.0607, 0.1039], ["O", "4a", 0.2129, 0.1336, 0.4448], ["O", "4a", 0.2539, 0.348, 0.0781], ["O", "4a", 0.2672, 0.4506, 0.4045], ["O", "4a", 0.27, 0.1815, 0.7602], ["O", "4a", 0.3845, 0.1831, 0.3856], ["O", "4a", 0.3903, 0.4472, 0.7361], ["O", "4a", 0.4111, 0.3601, 0.0615], ["O", "4a", 0.4409, 0.1271, 0.6972], ["O", "4a", 0.4759, 0.0603, 0.0397]], "relaxed_in": "r²SCAN", "before_relaxation": {"source": "a calculated one from the Materials Project", "space_group": "Cc", "cell": {"a": 15.356, "b": 8.904, "c": 9.079, "beta": 123.44}, "sites": [["Na", "4a", 0, 0.0746, 0], ["Na", "4a", 0.1395, 0.3514, 0.7598], ["Na", "4a", 0.3357, 0.1107, 0.0853], ["Sc", "4a", 0.2273, 0.2531, 0.2644], ["Sc", "4a", 0.4265, 0.2467, 0.8693], ["P", "4a", 0.1865, 0.1097, 0.5805], ["P", "4a", 0.3309, 0.4543, 0.0705], ["P", "4a", 0.4687, 0.1094, 0.558], ["O", "4a", 0.0718, 0.3138, 0.1175], ["O", "4a", 0.0814, 0.1783, 0.5262], ["O", "4a", 0.1814, 0.0606, 0.1019], ["O", "4a", 0.212, 0.1331, 0.4422], ["O", "4a", 0.2541, 0.3476, 0.0763], ["O", "4a", 0.267, 0.4503, 0.4036], ["O", "4a", 0.2701, 0.1817, 0.758], ["O", "4a", 0.3844, 0.1825, 0.3832], ["O", "4a", 0.3909, 0.4481, 0.735], ["O", "4a", 0.4109, 0.3602, 0.0591], ["O", "4a", 0.4413, 0.1271, 0.6952], ["O", "4a", 0.4762, 0.0604, 0.0385]]}}, "notes_on_the_results": {"notes": ["Through its 6 O, Na1 shares a face with 1 Sc, edges with 1 Sc and 2 P, and corners with 4 Na (Na–O–Na 113 to 167°), 1 Sc and 2 P. Through its 5 O, Na2 shares edges with 1 Na, 1 Sc and 2 P, and corners with 2 Na (Na–O–Na 115 to 126°), 3 Sc and 1 P. Through its 8 O, Na3 shares faces with 2 Sc, edges with 1 Na and 3 P, and corners with 4 Na, 2 Sc and 2 P. Through its 6 O, Sc1 shares a face with 1 Na, an edge with 1 Na, and corners with 4 Na and 6 P. Through its 6 O, Sc2 shares faces with 2 Na, an edge with 1 Na, and corners with 2 Na and 6 P. Through its 4 O, P1 shares edges with 3 Na, and corners with 1 Na and 4 Sc. Through their 4 O, P2 and P3 each share edges with 2 Na, and corners with 2 Na and 4 Sc.", "Another structure of this formula, one from the Materials Project in space group C2/c, lies 1 meV per atom above the crystal, which counts as a tie, and its volume is about 3% smaller.", "The relaxed crystal is itself among the listed phases, one from the Materials Project, and the Materials Project or the COD lists a sample in its space group.", "No moments survive from a start with parallel spins.", "The band gap is indirect, from Γ to the zone-boundary point k = (1, 0, 0). The least direct gap lies at a point near k = (0, 0, 0.2). Here k is in the reciprocal axes of the conventional cell."]}, "run_times": {"relaxation_and_ground_state": ["The learned potential PET-MAD, first guess at the structure, which DFT may not use (40 atoms): 18 s on 4 vCPUs (AMD EPYC).", "r²SCAN single point, 2 runs (40 atoms): 18 s (24 k-points, spin-polarised) and 27 s (72 k-points) on 16 vCPUs (AMD EPYC).", "r²SCAN relaxation (40 atoms, 24 k-points, 4 steps): 17 s on 16 vCPUs (AMD EPYC).", "r²SCAN single point with band energies, 2 runs (40 atoms, 24 k-points): 28 s (bands at 20 k-points) and 39 s (bands at 65 k-points) on 16 vCPUs (AMD EPYC).", "Together these used 36 vCPU-minutes."]}}